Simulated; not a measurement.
{"formula": "Mn2FeGe3", "space_group": "Cmmm", "property": "magnetic moments under pressure", "method": {"name": "r²SCAN, from cells of slightly less and more volume with the shape and atoms relaxed, at 0 K", "program": "dft", "known_error": "In our tests of r²SCAN on three strongly magnetic metals, the net moment's fall with pressure was within 12% of the measured one in two of them, but three times too small in YFe₂, and in 29 crystals whose d ln m/d ln V was 1 or more, another meta-GGA found no magnetic order in half, and typically differed by a factor of two in the rest."}, "notes": ["r²SCAN can give V, Cr or Mn moments that are too large, or that the real metal lacks, and may then make it far too soft. In one test, on ten metals in which a third or more of the atoms were of those elements and had at least 1 μB, three bulk moduli were 24 to 43% below the measured ones, and the rest within 18%.", "The remaining notes are on the crystal's structure and ground state.", "r²SCAN puts the magnetic metals Cr, Fe and Co too low in energy beside many of their compounds, so one that has been made can seem unstable, most of all where that element is among its competing phases.", "r²SCAN can give a metal moments that are too large, or that the real one lacks, and can choose the wrong order."], "structure": {"cell": {"a": 5.057, "b": 8.614, "c": 4.094}, "sites": [["Mn", "4e", 0.25, 0.25, 0], ["Fe", "2a", 0, 0, 0], ["Ge", "2b", 0.5, 0, 0], ["Ge", "4j", 0, 0.1654, 0.5]], "relaxed_in": "r²SCAN", "starting_structure": "a calculated one from the Open Quantum Materials Database"}, "values": {"log_moment_slope_with_log_volume": 1.23, "hydrostatic_bulk_modulus_GPa": 126}, "ground_state": {"method": "r²SCAN", "program": "dft", "energy_above_hull_meV_per_atom": 54, "magnetic_order": "ferromagnetic"}, "notes_on_the_results": {"notes": ["With 2% less and more volume (steps of 0.02 in ln V), and the shape and atoms relaxed, in the same magnetic order, the pressure changes by +2.69 and −2.34 GPa, which is a bulk modulus of 126 GPa. Each 1% of volume changes a by 0.31%, b by 0.30% and c by 0.39%.", "The integral of the spin density's size, which is 1.29 μB per atom, changes by −2.36% when squeezed and by +2.57% when stretched, so d ln m/d ln V is 1.23. The net moment changes by −0.112 and +0.127 μB per formula unit."]}, "run_times": {"this_property": ["r²SCAN relaxation in a fixed cell, 6 runs (6 atoms, 1,000 k-points, spin-polarised): from 45 s (1 step) to 78 s (3 steps) on 16 vCPUs (AMD EPYC), summing to 6.3 min."]}}